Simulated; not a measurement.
{"formula": "K3Pm2TmSe6", "space_group": "C2/m", "property": "refractive index and optical absorption", "method": {"name": "r²SCAN+rVV10 by independent particles, moved to HSE06's gap, without excitons, local fields, phonons or spin–orbit coupling", "program": "our DFT code", "known_error": "We have no test with 4f electrons held in the core, and in our tests on 54 other crystals with direct gaps over 1.2 eV, it missed the refractive index measured below the gap by 3% on average."}, "notes": ["The 4f electrons of Pm and Tm are held in the core, so every transition from or to them is missing, and the real crystal can absorb light below these onsets.", "The onsets share the error of HSE06's gap. In our tests on six semiconductors with 4f electrons in the core, HSE06's gap was narrower than the measured one, mostly an edge of absorption, by 0.35 eV on average and by up to 0.6.", "Coordinates of k are in the reciprocal axes of the conventional cell.", "The remaining notes are on the crystal's structure and ground state.", "Pm and Tm are calculated as trivalent, with their 4f electrons held in the core, so those moments and levels are left out. Their PAW files are pslibrary's, regenerated with an added f projector that was set by agreement with VASP.", "Tm's empty 4f level may really lie below the conduction band, and narrow the gap.", "The gap in r²SCAN+rVV10 is usually too narrow, unless a real 4f level lies inside it."], "structure": {"cell": {"a": 7.32, "b": 12.683, "c": 7.945, "beta": 107.9}, "sites": [["K", "2a", 0, 0, 0], ["K", "4g", 0, 0.3313, 0], ["Pm", "4h", 0, 0.1664, 0.5], ["Tm", "2d", 0, 0.5, 0.5], ["Se", "4i", 0.2468, 0, 0.7105], ["Se", "8j", 0.2317, 0.3382, 0.7099]], "relaxed_in": "r²SCAN+rVV10", "starting_structure": "a calculated one from the Alexandria database"}, "values": {"refractive_index_at_long_wavelengths": 2.29, "electronic_permittivity": 5.23, "refractive_index_at_589_nm": 2.44, "refractive_index_at_589_nm_by_polarisation": {"perpendicular to the ab plane": 2.31, "along b": 2.5, "along a": 2.5}, "birefringence_at_long_wavelengths": 0.134, "birefringence_at_589_nm": 0.186, "abbe_number": 11, "onset_of_direct_absorption_at_1_per_μm_eV": 3.38, "onset_above_band_gap_eV": 0.71, "onset_of_direct_absorption_at_10_per_μm_eV": 3.5, "direct_absorption_at_589_nm_per_μm": 0, "efficiency_of_an_ideal_solar_cell_0.5_μm_thick_by_direct_absorption_percent": 1.5}, "ground_state": {"method": "r²SCAN+rVV10", "program": "our DFT code", "energy_above_hull_meV_per_atom": 4, "magnetic_order_without_4f_moments": "none"}, "notes_on_the_results": {"notes": ["Every transition is moved up by 0.52 eV, which makes the least direct gap 3.16 eV, as in HSE06. The band gap in HSE06 is 2.67 eV, and without phonons nothing is absorbed between the two.", "The transition across r²SCAN+rVV10's least direct gap, at the zone-boundary point k = (0.5, 0.5, −0.5), is forbidden or nearly so: its Kane energy 2|p|²/m is under 0.01 eV. The first transition at that point whose mean Kane energy is 1 eV or more lies 0.24 eV higher.", "Some polarisation reaches 1 per μm at 3.37 eV, and at 3.46 eV all of them do, a spread of 0.09 eV. The first polarisation lies at 4° from a and the last perpendicular to the ab plane, 84° apart.", "Up to 10 eV, the mean ε₂, smoothed by 0.1 eV, has peaks of 9.0 at 4.0 eV, 8.1 at 6.7 eV and 8.0 at 7.5 eV.", "Sunlight (AM1.5G) offers 4.3 mA/cm² above the band gap of 2.67 eV, of which a film 500 nm thick on a mirror, with no reflection at its front, absorbs 0.7 by direct transitions. With only the radiative loss of a perfect absorber with that gap, a film's efficiency would be 1.5%. With so indirect a gap a real film also absorbs with a phonon's help, as silicon does, and could be far more efficient."]}, "run_times": {"this_property": ["Our DFT code, HSE06 single point with band energies (12 atoms, 30 k-points, bands at 4 k-points): 6.7 min on 16 vCPUs (AMD EPYC).", "Our DFT code, r²SCAN+rVV10 single point with independent-particle optics (12 atoms, 60 k-points, 30-point k-mesh for the optics, 156 bands, k·p interpolation between the k-points): 2.0 min on 4 vCPUs (Intel Xeon).", "Our DFT code, r²SCAN+rVV10 single point with independent-particle optics (12 atoms, 60 k-points, 1 k-point for the optics, 42 empty bands): 67 s on 4 vCPUs (Intel Xeon).", "Together these used 2.0 vCPU-hours."]}}